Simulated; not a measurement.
{"formula": "CaAg2ZnGa", "space_group": "Imm2", "property": "Bader charges", "method": {"name": "r²SCAN, with Bader's analysis of the density", "program": "our DFT code", "known_error": "In our tests on over 100 crystals, our DFT code's and VASP's mean charges of an element differed by 0.01 e in the median, and by about 0.3 e at most, in perchlorates, where our DFT code's match a calculation with all the electrons."}, "notes": ["Sites are numbered by element in the order of the structure's list, and are given only where an element's atoms differ by 0.05 e or more.", "A Bader charge is not an oxidation state: in a salt it's usually smaller, and in an alloy it also counts how the atoms share the space.", "Our own script averages the atoms' charges, and gives any maximum of the density on a bond between two like atoms of a non-metal or metalloid to those atoms.", "Electrons between the atoms, as in an electride, count as an atom's unless the density has a maximum there."], "structure": {"cell": {"a": 4.018, "b": 4.39, "c": 11.561}, "sites": [["Ca", "2a", 0, 0, 0], ["Ag", "2a", 0, 0, 0.3922], ["Ag", "2b", 0, 0.5, 0.7292], ["Zn", "2a", 0, 0, 0.6116], ["Ga", "2b", 0, 0.5, 0.254]], "relaxed_in": "r²SCAN", "starting_structure": "a calculated one from the Alexandria database"}, "values": {"mean_charges_e": {"Ca": 1.43, "Ag": -0.55, "Zn": -0.24, "Ga": -0.1}, "charges_of_unlike_sites_e": {"Ag1": -0.69, "Ag2": -0.41}, "mean_basin_volumes_Å3": {"Ca": 14.9, "Ag": 23.7, "Zn": 19.1, "Ga": 20.5}}, "ground_state": {"method": "r²SCAN", "program": "our DFT code", "energy_above_hull_meV_per_atom": 97, "magnetic_order": "none"}, "run_times": {"this_property": ["Our DFT code, r²SCAN single point with Bader charges (5 atoms, 972 k-points): 57 s on 4 vCPUs (Intel Xeon)."]}}